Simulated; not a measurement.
{"formula": "BiInGa2S6", "space_group": "C2/c", "property": "Bader charges", "method": {"name": "r²SCAN, with Bader's analysis of the density", "program": "our DFT code", "known_error": "In our tests on over 100 crystals, our DFT code's and VASP's mean charges of an element differed by 0.01 e in the median, and by about 0.3 e at most, in perchlorates, where our DFT code's match a calculation with all the electrons."}, "notes": ["Sites are numbered by element in the order of the structure's list, and are given only where an element's atoms differ by 0.05 e or more.", "A Bader charge is not an oxidation state: in a salt it's usually smaller, and in an alloy it also counts how the atoms share the space.", "Our own script averages the atoms' charges, and gives any maximum of the density on a bond between two like atoms of a non-metal or metalloid to those atoms.", "The values leave out spin–orbit coupling."], "caution": "The crystal's structure or ground state is in some doubt; see the notes after the results.", "values": {"mean_charges_e": {"Bi": 1.42, "In": 1.48, "Ga": 1.35, "S": -0.93}, "charges_of_unlike_sites_e": {"S1": -0.96, "S2": -0.88, "S3": -0.96}, "mean_basin_volumes_Å3": {"Bi": 21.8, "In": 15.6, "Ga": 12.9, "S": 28.3}}, "structure": {"cell": {"a": 12.255, "b": 11.786, "c": 6.571, "beta": 101.11}, "sites": [["Bi", "4e", 0, 0.1015, 0.25], ["In", "4e", 0, 0.7144, 0.25], ["Ga", "8f", 0.188, 0.4134, 0.2956], ["S", "8f", 0.1214, 0.101, 0.6548], ["S", "8f", 0.1275, 0.2582, 0.1032], ["S", "8f", 0.1397, 0.4225, 0.6164]], "relaxed_in": "r²SCAN", "starting_structure": "a calculated one from the Alexandria database"}, "ground_state": {"method": "r²SCAN", "program": "our DFT code", "energy_above_hull_meV_per_atom": 46, "magnetic_order": "none"}, "notes_on_the_results": {"notes": ["The remaining notes are on the crystal's structure and ground state.", "Spin–orbit coupling narrows the gap in r²SCAN little, if at all. In our tests on such compounds of Pb, Bi or Po, that gap was typically 20 to 30% narrower than HSE06's, which may itself be too wide."]}, "run_times": {"this_property": ["Our DFT code, r²SCAN single point with Bader charges (20 atoms, 90 k-points): 15 s on 16 vCPUs (AMD EPYC)."]}}